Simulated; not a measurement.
{"formula": "RbTc2F11", "space_group": "Ibam", "property": "orbital make-up of the electronic states", "method": {"name": "r²SCAN, with Löwdin's projections of the states", "program": "our DFT code", "known_error": "In our tests on 61 crystals, our DFT code and VASP agreed within 0.05 eV on a centre and 1 point on a share nine times in ten, but another choice of orbitals often changes a share by 10 to 60% of itself, and typically moves a centre by 0.1 eV, or by 0.3 for an early metal's d and 0.7 for a metal's p."}, "notes": ["Our DFT code projects the states on free atoms' orbitals, made orthogonal by Löwdin's method, and our own script averages over energy, so counts and shares are approximate.", "A shell's centre is the mean energy of the middle 80% of its filled states, over all its element's atoms, and its marks are the means around their 10% and 90% points. Its count includes its share of the bonds, so a formally empty shell has one too.", "What a shell has below the lowest energy that is counted, as in the 2s bands of N, O and F, is left out, so its count can be short.", "Energies are from the valence-band top, and states are counted down to −12 eV, or −17 for Rb 4p. A shell may have gaps between its marks, so its centre is a mean and needn't be a level. Weight in a distant band can pull a mark far out, and the centre too.", "The shares of the highest filled and the lowest empty state are means over any states that are degenerate with them. Those within 0.3 eV can differ, since a flatter band nearby can outweigh that state.", "The rest of the states lies in shells that aren't named, such as most elements' outer s, or in no orbital, as between the atoms. Most metals' empty p shells aren't projected on, so their neighbours' counts and shares take in part of that weight.", "These states are calculated without spin–orbit coupling, which would split Rb 4p.", "The remaining notes are on the crystal's structure and ground state.", "r²SCAN can choose the wrong magnetic order, or give one to a crystal that really has none."], "caution": "The crystal's structure or ground state is in some doubt; see the notes after the results.", "values": {"filled_shells": {"Rb 4p": {"electrons_per_atom": 6.0, "centre_eV": -8.48, "lower_mark_eV": -8.5, "upper_mark_eV": -8.0}, "Tc 4d": {"electrons_per_atom": 4.2, "centre_eV": -4.53, "lower_mark_eV": -6.9, "upper_mark_eV": 0.0}, "F 2p": {"electrons_per_atom": 5.5, "centre_eV": -4.03, "lower_mark_eV": -6.2, "upper_mark_eV": -2.7}}, "shares_within_0.3_eV_of_the_valence_band_top_percent": {"Tc 4d": 58, "F 2p": 40, "the rest": 2}, "shares_within_0.3_eV_of_the_conduction_band_bottom_percent": {"Tc 4d": 62, "F 2p": 36, "the rest": 2}, "shares_of_the_highest_filled_state_percent": {"Tc 4d": 57, "F 2p": 41, "the rest": 1}, "shares_of_the_lowest_empty_state_percent": {"Tc 4d": 62, "F 2p": 36, "the rest": 2}}, "structure": {"cell": {"a": 9.195, "b": 9.851, "c": 11.071}, "sites": [["Rb", "4a", 0, 0, 0.25], ["Tc", "8j", 0.1244, 0.3315, 0], ["F", "4d", 0.5, 0, 0], ["F", "8j", 0.2673, 0.6723, 0], ["F", "16k", 0.0064, 0.2586, 0.1188], ["F", "16k", 0.241, 0.4089, 0.118]], "relaxed_in": "r²SCAN", "starting_structure": "a calculated one from the Alexandria database"}, "ground_state": {"method": "r²SCAN", "program": "our DFT code", "energy_above_hull_meV_per_atom": 0, "magnetic_order": "antiferromagnetic"}, "notes_on_the_results": {"notes": ["The highest energy at which Rb 4p holds most of the states is −8.38 eV, and the next band begins 1.10 eV above that.", "The remaining notes are on the crystal's structure and ground state.", "The crystal's relaxation moved far from the starting structure.", "Without a U, the gap in r²SCAN of a compound with moments on an open d shell can be several times too narrow."]}, "run_times": {"this_property": ["Our DFT code, r²SCAN single point with density of states (28 atoms, 5×5×5 k-mesh, 9×9×9 k-mesh for the density of states, spin-polarised): 4.5 min on 16 vCPUs (Intel Xeon)."]}}